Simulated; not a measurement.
{"formula": "CoF2", "space_group": "Fm-3m", "property": "surface energy and band edges", "of": {"face": "(3 3 1)", "termination": "F, with Co at 0.29 Å beneath it as cut"}, "method": {"name": "r²SCAN+U (U = 2.3 eV on Co) on a slab, with HSE06 for the band edges that are marked so", "program": "dft", "known_error": "Magnets with a gap are untested, and on ten faces of other crystals ionisation energies were on average 0.8 eV too low in r²SCAN and 0.4 eV off in HSE06, and up to 1.7 and 1.1 too low. No slab in those tests had a U."}, "notes": ["The slab was started in the crystal's magnetic order, and no other was tried at the face.", "The band edges are the crystal's own, and leave out the face's states in the gap.", "The moments are sizes, for each element's outermost atoms, however deep those lie. Each is within a sphere whose radius is about 0.4 of its atom's shortest bond, so a change in that bond at the face changes the value by that alone.", "The cut breaks 22.2 Co–F (2.16 Å) bonds per nm², for the two new faces together.", "In the slab's middle, the orbitals that have a U started from the crystal's own filling. Near its faces they went on from a thinner slab's, which had started from that too. The free atoms were slightly shaken. The outer ions' other fillings weren't searched, and one may lie lower.", "The slab is bare and stoichiometric. A learned potential (PET-OMat) chose its cut and starting positions, from which r²SCAN+U relaxed it, with its middle held. A reconstruction may have been missed.", "The remaining notes are on the crystal's structure and ground state.", "In our tests on five chlorides and bromides, the gap in r²SCAN with a U was up to 1.5 eV too narrow. We have tested no fluoride, whose gap may be several eV too narrow.", "r²SCAN+U can choose the wrong magnetic order, or give one to a crystal that really has none."], "caution": "Some of these results are doubtful; see the notes after them.", "structure": {"cell": {"a": 4.982}, "sites": [["Co", "4a", 0, 0, 0], ["F", "8c", 0.25, 0.25, 0.25]], "relaxed_in": "r²SCAN+U (U = 2.3 eV on Co)", "starting_structure": "a calculated one from the Materials Cloud three-dimensional crystals database, as copied in the data set Massive Atomic Diversity", "slab": {"atoms": 168, "thickness_A": 16.0, "surface_cell": {"a": 7.04, "b": 15.35, "gamma": 90.0}}}, "values": {"surface_energy_J_per_m2": 0.66, "ionisation_energy_eV": 7.23, "electron_affinity_eV": 2.53, "ionisation_energy_hse06_eV": 7.68, "electron_affinity_hse06_eV": 2.02, "gap_at_face_eV": 4.32, "empty_surface_states_below_conduction_bottom_eV": 0.38, "tensile_surface_stress_averaged_over_directions_N_per_m": 2.3, "outer_atoms_move_out_from_slab_middle_A": {"F": 0.01}, "moment_within_spheres_of_topmost_atoms_μB": {"Co": 2.62}, "their_moment_within_spheres_in_the_crystal_μB": {"Co": 2.71}}, "ground_state": {"method": "r²SCAN+U", "program": "dft", "energy_above_hull_meV_per_atom": 36, "magnetic_order": "antiferromagnetic"}, "notes_on_the_results": {"notes": ["In HSE06 the crystal and the slab may have their open shells in different states, so its band edges are less sure.", "Another cut of this face gives 0.67 J/m².", "The remaining notes are on the crystal's structure and ground state.", "The crystal lies 36 meV per atom above another structure of this formula, a measured one (COD 2103614) in space group P4_2/mnm."]}, "run_times": {"this_property": ["The learned potential PET-OMat, first guess at the structure, which DFT may not use (12 atoms): 9 s on 4 vCPUs (AMD EPYC).", "The learned potential PET-OMat, screening and relaxations of candidate slabs, 4 runs: from 8 s (at most 96 atoms) to 2.2 min (at most 96 atoms, 6 faces) on 16 vCPUs, summing to 5.2 min.", "r²SCAN+U relaxation in a fixed cell, 11 runs (spin-polarised): from 15 s (12 atoms, 112 k-points, 5 steps) to 33 min (168 atoms, 6 k-points, cell with vacuum, 12 steps) on 16 vCPUs (Intel Xeon), summing to 69 min.", "r²SCAN+U single point, 3 runs (spin-polarised): from 11 s (12 atoms, 112 k-points) to 52 s (36 atoms, 4 k-points, cell with vacuum) on 4 vCPUs (Intel Xeon), summing to 76 s.", "r²SCAN+U single point, 12 runs (spin-polarised): from 17 s (12 atoms, 132 k-points) to 7.6 min (168 atoms, 6 k-points, cell with vacuum) on 16 vCPUs (Intel Xeon), summing to 29 min.", "r²SCAN+U single point with band energies, 4 runs (spin-polarised, cell with vacuum): from 3.0 min (60 atoms, 16 k-points, bands at 20 k-points) to 27 min (168 atoms, 6 k-points, bands at 17 k-points) on 16 vCPUs (Intel Xeon), summing to 57 min.", "r²SCAN+U single point with band energies (12 atoms, 75 k-points, bands at 1 k-point, spin-polarised): 7 s on 4 vCPUs (Intel Xeon).", "HSE06 single point with band energies (12 atoms, 75 k-points, bands at 5 k-points, spin-polarised): 26 s on 16 vCPUs (AMD EPYC).", "HSE06 single point, 2 runs (4 k-points, spin-polarised, cell with vacuum): 16 min (36 atoms) and 25 min (48 atoms) on 16 vCPUs (Intel Xeon).", "HSE06 single point, 2 runs (108 atoms, 2 k-points, spin-polarised, cell with vacuum): 72 min to 3.2 h each on 32 vCPUs (Intel Xeon).", "Together these used 195 vCPU-hours.", "These runs were for 4 cuts of its faces together."]}}